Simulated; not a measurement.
{"material": "amorphous Zn₆₂Al₃₈ oxide", "nominal_atomic_percent": {"Al": 17.35, "O": 54.34, "Zn": 28.31}, "how_its_cells_were_made": "The learned potential PET-MAD-S 1.6 cooled 6 melts of about 102 atoms (starting temperature 3000 to 3200 K) at 66 to 71 K/ps, with its pressure corrected to DFT's, to 45% of their starting temperature, and then to 300 K in a few ps. VASP, in r²SCAN+rVV10 without spin, then relaxed each glass's atoms and volume at 0 K. Springs kept the hot anions from pairing. So fast a quench leaves more disorder than a real glass has, and the composition may really crystallise or unmix.", "cell": "Number 2 of 6. One cell's values scatter about the glass's.", "atoms_in_the_cell": {"Al": 18, "O": 56, "Zn": 29}, "structure": {"method": "A learned potential's quench, last relaxed in r²SCAN+rVV10 by our DFT code.", "cubic_cell_side_angstrom": 10.826, "positions_angstrom": {"Al": [[8.44, 3.63, 1.83], [9.36, 7.93, 0.25], [5.45, 5.21, 8.51], [5.41, 1.55, 5.72], [4.99, 2.15, 8.51], [4.45, 10.4, 3.92], [8.08, 6.6, 8.64], [10.47, 6.06, 2.36], [3.45, 2.4, 3.68], [9.54, 9.18, 8.37], [2.78, 8.5, 5.35], [3.39, 8.97, 10.16], [0.21, 2.26, 0.2], [2.33, 0.93, 9.48], [10.24, 6.06, 7.43], [9.14, 3.61, 9.36], [2.48, 2.4, 6.66], [3.28, 2.76, 0.56]], "O": [[8.19, 3.64, 0.04], [6.71, 5.88, 4.49], [10.37, 8.64, 9.83], [1.86, 1.52, 0.3], [4.97, 2.61, 1.09], [10.28, 2.79, 1.67], [3.36, 8.69, 7.04], [0.06, 3.46, 9.76], [5.26, 2.27, 4.12], [0.94, 6.25, 8.28], [2.3, 6.81, 5.47], [2.39, 10.06, 9.24], [1.88, 3.97, 7.03], [3.77, 1.86, 9.69], [2.56, 3.12, 2.29], [10.31, 0.87, 10.28], [0.98, 5.22, 3.15], [10.51, 10.27, 7.46], [5.07, 8.9, 9.61], [8.85, 10.48, 4.05], [6.55, 8.86, 6.24], [4.07, 6.21, 1.96], [3.81, 4.28, 4.34], [2.71, 4.22, 10.51], [10.19, 7.36, 3.54], [1.67, 1.35, 7.88], [6.09, 10.49, 3.3], [4.6, 0.02, 5.61], [6.67, 6.22, 7.75], [8.9, 2.32, 8.18], [6.07, 7.96, 1.68], [10.44, 2.01, 4.4], [7.16, 1.27, 5.92], [6.71, 4.44, 2.12], [10.52, 6.69, 0.75], [3.2, 9.37, 1.02], [3.85, 8.75, 3.99], [9.17, 4.97, 2.75], [7.97, 2.14, 2.75], [1.54, 9.73, 5.37], [7.96, 7.28, 10.23], [9.22, 7.56, 7.65], [8.94, 9.18, 1.39], [3.44, 0.68, 3.01], [9.14, 5.19, 8.55], [4.3, 2.39, 6.88], [5.77, 0.59, 8.24], [2.77, 7.32, 9.95], [5.46, 5.72, 10.22], [10.02, 5.59, 5.78], [2.29, 2.01, 4.98], [6.98, 0.23, 0.64], [8.14, 10.12, 8.93], [4.06, 5.61, 7.59], [5.93, 3.55, 8.86], [0.44, 10.69, 2.67]], "Zn": [[6.25, 10.4, 9.85], [10.05, 9.21, 3.19], [7.12, 9.56, 1.99], [0.62, 6.44, 4.79], [9.7, 1.05, 2.62], [2.8, 7.02, 7.89], [6.06, 7.54, 10.6], [1.61, 10.0, 7.33], [6.18, 1.46, 2.14], [8.79, 10.8, 10.81], [2.87, 5.06, 2.82], [8.63, 5.71, 4.48], [2.13, 10.77, 1.77], [0.85, 7.19, 10.03], [7.7, 0.9, 7.79], [1.62, 4.34, 8.9], [5.06, 9.67, 7.2], [10.45, 1.2, 8.28], [3.62, 5.82, 0.1], [8.58, 1.66, 4.73], [5.74, 4.16, 3.84], [0.57, 3.29, 3.28], [6.17, 3.86, 0.16], [7.25, 10.01, 4.93], [6.45, 7.03, 5.98], [6.2, 6.23, 2.38], [0.96, 0.53, 4.56], [4.08, 8.12, 2.18], [3.15, 5.04, 5.97]]}}, "density": {"method": "The volume that VASP's r²SCAN+rVV10 gave after the learned potential's quench.", "known_error": "It was 4% from the measured density (root mean square) in 45 oxide glasses and dense films.", "g_per_cm3": 4.29}, "thermal_conductivity": {"method": "Calculated by the harmonic theory of Allen and Feldman, in r²SCAN+rVV10 without spin, by our plane-wave PAW DFT code. That relaxed the cell's atoms again at its volume, to 0.003 eV/Å, and found its force constants by perturbation theory, at 500 eV and Γ. They were interpolated to 4×4×4 wavevectors, with the long-ranged forces of the Born charges. A mode's diffusivity sums its couplings to the others by the heat flux, and we gave that sum's delta function a Gaussian's standard deviation of 1.1 meV, which is four spacings of the lower half of the modes. The modes have Bose–Einstein statistics, and the structure is frozen at every temperature. Anharmonicity, the long free paths of sound waves, any electrons' heat and a film's interfaces are left out.", "known_error": "It usually reads low, and it failed its check on films. For about 55 bulk oxide glasses at room temperature, it gave a median 0.8 of the measured value, and 0.65 to 1.1 for eight in ten. About a quarter of those were measured as diffusivities, which we multiplied by our own heat capacities. For 19 oxide and nitride films the median was 0.8 too, but that range was 0.5 to 1.6, and it predicted the changes between one laboratory's films no better than assuming none. In–Zn and In–Ga–Zn oxides read 0.45 to 0.75, and no oxide of Hf or Zr could be checked. Other temperatures are nearly unchecked, and the cold values can be much lower still, as Si₃N₄'s was at 100 K.", "at_300_k_w_per_m_k": 0.753, "along_x_y_and_z_at_300_k_w_per_m_k": [0.75, 0.752, 0.756], "by_temperature_w_per_m_k": {"100 K": 0.412, "150 K": 0.547, "200 K": 0.64, "250 K": 0.705, "300 K": 0.753, "400 K": 0.812, "500 K": 0.846, "600 K": 0.867}}, "dielectric_response": {"method": "Perturbation theory in r²SCAN+rVV10 by our DFT code, on a shifted 2×2×2 mesh, with the ions' part from the harmonic modes at Γ. One soft mode can dominate that part in a cell.", "known_error": "These weren't themselves checked against measurements. In 356 oxide cells both constants were a median 2% above those of a method in VASP, whose static constant erred by about 25% against measured oxides. That one was 1.6 to 1.8 times too high for five of nine films with much La or Zr, and only 0.4 to 0.6 of the four highest measured constants, those of Nb₂O₅, SrTa₂O₆, LaLuO₃ and a bismuth borate.", "electronic_dielectric_constant": 3.3, "static_dielectric_constant": 8.95, "mean_born_charges_e": {"Al": 2.65, "O": -1.89, "Zn": 2.01}}, "run_times": ["r²SCAN+rVV10 relaxation, perturbation theory with a field and Allen–Feldman sums in our DFT code (103 atoms): 568 s on 16 vCPUs (AMD EPYC)."]}